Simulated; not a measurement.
{"formula": "KHgScF6", "space_group": "P-31c", "property": "band gap", "method": {"name": "HSE06, without phonons or spin–orbit coupling, but for the values that name the coupling", "program": "dft"}, "notes": ["The change that spin–orbit coupling makes to the gap is from HSE06 made self-consistent with it."], "structure": {"cell": {"a": 5.888, "c": 10.543}, "sites": [["K", "2b", 0, 0, 0], ["Hg", "2c", "1/3", "2/3", 0.25], ["Sc", "2d", "2/3", "1/3", 0.25], ["F", "12i", 0.0361, 0.3897, 0.6446]], "relaxed_in": "r²SCAN", "starting_structure": "a calculated one from the Alexandria database"}, "values": {"band_gap_eV": 5.4, "gap_type": "direct", "valence_top_at": "Γ", "conduction_bottom_at": "Γ", "least_direct_gap_eV": 5.4, "band_gap_with_spin_orbit_eV": 5.25, "least_direct_gap_with_spin_orbit_eV": 5.25}, "ground_state": {"method": "r²SCAN", "program": "dft", "energy_above_hull_meV_per_atom": 54, "band_gap_eV": 3.98, "band_gap_with_spin_orbit_eV": 3.83, "magnetic_order": "none"}, "notes_on_the_results": {"on_the_method": {"known_error": "In our tests on ten ionic halides to which it gave 4 to 6 eV, HSE06 was 1.1 to 2.6 eV narrower than the measured band gap."}}, "run_times": {"this_property": ["HSE06 single point, 2 runs (18 atoms): 19 s (18 k-points) and 21 s (32 k-points) on 16 vCPUs (Intel Xeon).", "HSE06+SOC single point (18 atoms, 18 k-points): 2.6 min on 16 vCPUs (Intel Xeon).", "Together these used 53 vCPU-minutes."]}}